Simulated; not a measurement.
{"formula": "C18H32CdN6O8", "space_group": "C2", "property": "refractive index and optical absorption", "method": {"name": "r²SCAN+rVV10 by independent particles, moved to HSE06's gap, without excitons, local fields, phonons or spin–orbit coupling", "program": "dft", "known_error": "In our tests on 54 crystals with direct gaps over 1.2 eV, it missed the refractive index measured below the gap by 3% on average, while Abbe numbers were about a quarter too high, and absorption near the edge was often only half the measured."}, "notes": ["Local fields would lower the index and the absorption most for light polarised perpendicular to its chains.", "The onsets share the error of HSE06's gap. In our tests on 19 crystals other than halides to which it gave over 6 eV, HSE06 missed the measured gap, mostly an edge of absorption, by 0.65 eV on average, and was usually too narrow.", "Coordinates of k are in the reciprocal axes of the conventional cell.", "The remaining notes are on the crystal's structure and ground state.", "The gap in r²SCAN+rVV10 is typically 20 to 30% too narrow, by our tests."], "values": {"refractive_index_at_long_wavelengths": 1.57, "electronic_permittivity": 2.48, "refractive_index_at_589_nm": 1.59, "refractive_index_at_589_nm_by_polarisation": {"at 32° from c": 1.57, "at 50° from a": 1.58, "along b": 1.62}, "birefringence_at_long_wavelengths": 0.051, "birefringence_at_589_nm": 0.052, "abbe_number": 54, "onset_of_direct_absorption_at_1_per_μm_eV": 6.32, "onset_above_band_gap_eV": 0.04, "onset_of_direct_absorption_at_10_per_μm_eV": 6.55, "direct_absorption_at_589_nm_per_μm": 0, "efficiency_of_an_ideal_solar_cell_0.5_μm_thick_by_direct_absorption_percent": 0.0}, "structure": {"cell": {"a": 25.665, "b": 5.437, "c": 8.975, "beta": 107.25}, "sites": [["N", "4c", 0.045, 0, 0.9346], ["N", "4c", 0.1371, 0.5569, 0.5467], ["N", "4c", 0.154, 0.3014, 0.8255], ["H", "4c", 0.012, 0.1436, 0.6432], ["H", "4c", 0.0151, 0.8777, 0.8812], ["H", "4c", 0.0304, 0.8294, 0.6422], ["H", "4c", 0.0703, 0.0578, 0.5866], ["H", "4c", 0.0651, 0.9175, 0.0374], ["H", "4c", 0.0997, 0.854, 0.4088], ["H", "4c", 0.1123, 0.8956, 0.8612], ["H", "4c", 0.1278, 0.3761, 0.5488], ["H", "4c", 0.1485, 0.8117, 0.2111], ["H", "4c", 0.1674, 0.145, 0.7849], ["H", "4c", 0.1758, 0.6468, 0.9156], ["H", "4c", 0.1829, 0.5463, 0.307], ["H", "4c", 0.1952, 0.8384, 0.4007], ["H", "4c", 0.2334, 0.1347, 0.1544], ["H", "4c", 0.239, 0.9252, 0.0092], ["H", "4c", 0.2519, 0.3212, 0.7971], ["Cd", "2a", 0, 0.3339, 0], ["C", "4c", 0.0464, 0.0164, 0.6657], ["C", "4c", 0.0748, 0.5134, 0.2862], ["C", "4c", 0.0804, 0.0358, 0.8362], ["C", "4c", 0.1071, 0.2887, 0.8637], ["C", "4c", 0.1179, 0.6769, 0.3955], ["C", "4c", 0.1643, 0.7208, 0.3239], ["C", "4c", 0.1661, 0.6733, 0.6749], ["C", "4c", 0.1838, 0.5267, 0.8273], ["C", "4c", 0.2448, 0.4735, 0.8679], ["O", "4c", 0.0428, 0.6245, 0.1697], ["O", "4c", 0.0747, 0.2885, 0.3106], ["O", "4c", 0.0864, 0.4652, 0.9113], ["O", "4c", 0.1802, 0.8916, 0.6753]], "relaxed_in": "r²SCAN+rVV10", "starting_structure": "a measured one from the Crystallography Open Database"}, "ground_state": {"method": "r²SCAN+rVV10", "program": "dft", "energy_above_hull_meV_per_atom": 110, "magnetic_order": "none"}, "notes_on_the_results": {"notes": ["Every transition is moved up by 1.19 eV, which makes the least direct gap 6.28 eV, as in HSE06. That is also its band gap.", "The transition across r²SCAN+rVV10's least direct gap, at the zone-boundary point k = (1, 0, −0.5), is weak: its Kane energy 2|p|²/m is 0.08 eV, as a mean over polarisations. That is summed over the 2 transitions within about 0.03 eV of the lowest. The first transition at that point whose mean Kane energy is 1 eV or more lies 0.47 eV higher.", "The polarisations' onsets lie close together: their spread, from where one reaches 1 per μm to where all do, is 0.06 eV.", "Up to 13 eV, the mean ε₂, smoothed, has peaks of 1.4 at 7.1 eV, 2.0 at 8.0 eV, 1.5 at 9.1 eV and 1.8 at 10.6 eV."]}, "run_times": {"this_property": ["HSE06 single point with band energies (65 atoms, 15 k-points, bands at 8 k-points): 2.2 min on 16 vCPUs (AMD EPYC).", "r²SCAN+rVV10 single point with independent-particle optics, 2 runs (65 atoms, 36 k-points): 44 s (1 k-point for the optics, 103 empty bands) and 13 min (150 empty bands) on 16 vCPUs (AMD EPYC).", "Together these used 4.2 vCPU-hours."]}}